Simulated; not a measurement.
{"subject": "Segregation of Zn to the coincidence interface of Ru(0001) with two sheets of graphene", "series": ["Guests at the coincidence interface of Ru(0001) with two sheets of graphene, in which the guest changes", "Zn at the interfaces of Ru (hcp), in which the other material or the faces that meet changes"], "method": "Plane-wave PAW r²SCAN+rVV10, at a cutoff of 450 eV, with no spin–orbit coupling, zero-point energy or entropy. The periodic cell has 155 sites and one guest for every 0.82 nm² of the interface, 9.7 Å from its images. Its size is fixed, and its second interface, whose atoms are held, is 15.4 Å away across the Ru. The learned potential PET-MAD proposed forms at the interface from 25 starts. r²SCAN+rVV10 relaxed 6 of those forms, mostly the likeliest to be lowest. The perfect crystal, in a cell of 96 sites, was searched likewise. The starts had the guest both on sites and in holes, and an atom that it replaces goes to the perfect crystal. A guest beside a vacancy wasn't tried, and a large one may lie lower there. Nor was it tried on the sites of the C or inside that, where it may lie lower. Relaxations ran to 0.015 eV/Å, looser than the program's default, on 6 k-points with a Gaussian smearing of 0.25 eV. Each energy is a single point on 31 k-points, at a smearing of 0.15 eV, with a search for lower electronic states, extrapolated to no smearing. In those the program solves a few k-points and interpolates to the rest, which isn't its default, and the search's trials take a coarser mesh. The other cells' meshes are about as dense. The other methods are such single points on r²SCAN+rVV10's lowest structures, scaled to their own volume of Ru: rev-vdW-DF2 (390 eV, lengths × 1.0054) and RPBE+D4 (390 eV, lengths × 1.0022). Neighbours are an element's atoms up to 1.25 times as far as its nearest. A segregation energy is a form's energy less that of the guest's lowest form in the perfect crystal, so a negative one means that the interface binds it. Whether the guest would dissolve or precipitate isn't tested.", "known_errors": "In our tests on 6 cases at interfaces, twice the area moved the lowest segregation energy by 0.04 eV on average (8% of the mean size, and at most 0.11 eV), and the change in the work of separation by 0.07 eV on average (8% of the mean size, and at most 0.18 eV). Harder searches on other potentials found a form over 0.05 eV lower, in the bulk or at the interface, in none of 20 random cases, and on the faces in 4 of 20. None of those tests had a compound wire or SiO2. ", "lab_check": "Too few measurements could be compared to pass or fail our segregation energies at interfaces. Against the only one, a loosely measured enthalpy at Al's interface with Al₂O₃, r²SCAN bound the guest too weakly, by 57% of the measured size.", "clean_interface": {"method": "r²SCAN+rVV10", "surface_cells_of_wire_and_partner": [13, 16], "angle_between_their_shortest_lattice_vectors_deg": 13.9, "wire_strain_percent": 0, "partner_principal_strains_percent": [-1.0, -1.0], "wire_thickness_A": 15.4, "partner_thickness_A": 6.3, "wire_atoms_in_a_full_layer": 13, "wire_atoms_added_at_the_interface": 0, "wires_outer_layers": [{"atoms": 13, "spacing_from_the_partners_first_layer_A": 2.46}], "pairs_across_the_interface": {"Ru-C": {"shortest_A": 2.22, "within_2.66_A": {"pairs_per_nm2": 19.5, "mean_A": 2.38}}}, "work_of_separation_J_m2": 0.72, "work_of_parting_one_layer_within_the_wire_J_m2": 6.76, "found_by": "learned potentials' searches over translations and the number of the wire's atoms, with the lowest forms relaxed in r²SCAN+rVV10. The orientation and termination were chosen, and the interface was kept sharp."}, "doubts": ["Some of these results are doubtful; see the notes after them."], "in_the_perfect_crystal": [{"form": "in place of Ru", "r²SCAN+rVV10": {"site_without_the_guest": {"neighbours": "12 Ru at a mean 2.66 Å", "Voronoi_volume_A3": 13.4}, "guest_to_neighbours_A": {"Ru": [2.66, 2.66, 2.66, 2.66, 2.66, 2.66, 2.71, 2.71, 2.71, 2.71, 2.71, 2.72]}, "guest_Voronoi_volume_A3": 13.7, "largest_move_of_the_host_A": 0.03, "guest_Bader_charge_e": 0.32}}], "at_the_interface": [{"form": "in place of Ru, 1.3 Å from the plane (the roomiest site)", "such_places_per_nm2": 3.66, "r²SCAN+rVV10": {"site_without_the_guest": {"neighbours": "9 Ru at a mean 2.64 Å and 8 C at a mean 3.23 Å", "Voronoi_volume_A3": 14.4}, "guest_to_neighbours_A": {"Ru": [2.62, 2.64, 2.64, 2.69, 2.69, 2.7, 2.71, 2.71, 2.72], "C": [2.98, 2.99, 3.14, 3.14, 3.31, 3.32, 3.49, 3.53, 3.71]}, "guest_Voronoi_volume_A3": 14.9, "largest_move_of_the_host_A": 0.18, "guest_Bader_charge_e": 0.31, "segregation_energy_eV": -1.23}}, {"form": "in place of Ru, 1.2 Å from the plane", "such_places_per_nm2": 3.66, "r²SCAN+rVV10": {"site_without_the_guest": {"neighbours": "3 C at a mean 2.65 Å and 9 Ru at a mean 2.66 Å", "Voronoi_volume_A3": 13.5}, "guest_to_neighbours_A": {"Ru": [2.62, 2.63, 2.63, 2.69, 2.69, 2.7, 2.71, 2.71, 2.72], "C": [2.91, 2.97, 3.08, 3.16, 3.33, 3.34, 3.38, 3.54]}, "guest_Voronoi_volume_A3": 14.8, "largest_move_of_the_host_A": 0.55, "guest_Bader_charge_e": 0.31}}, {"form": "in place of Ru, 1.2 Å from the plane", "such_places_per_nm2": 3.66, "r²SCAN+rVV10": {"site_without_the_guest": {"neighbours": "3 C at a mean 2.55 Å and 9 Ru at a mean 2.66 Å", "Voronoi_volume_A3": 13.1}, "guest_to_neighbours_A": {"Ru": [2.6, 2.61, 2.62, 2.67, 2.68, 2.69, 2.69, 2.69, 2.74], "C": [2.77, 2.77, 3.07, 3.14, 3.22, 3.29, 3.34]}, "guest_Voronoi_volume_A3": 14.3, "largest_move_of_the_host_A": 0.5, "guest_Bader_charge_e": 0.33}}, {"form": "in place of Ru, 1.3 Å from the plane (the tightest site)", "such_places_per_nm2": 1.22, "r²SCAN+rVV10": {"site_without_the_guest": {"neighbours": "4 C at a mean 2.60 Å and 9 Ru at a mean 2.65 Å", "Voronoi_volume_A3": 12.8}, "guest_to_neighbours_A": {"Ru": [2.6, 2.6, 2.6, 2.67, 2.67, 2.68, 2.7, 2.7, 2.7], "C": [2.62, 2.92, 2.93, 2.94]}, "guest_Voronoi_volume_A3": 14.0, "largest_move_of_the_host_A": 0.41, "guest_Bader_charge_e": 0.33}}, {"form": "in place of Ru, 3.3 Å from the plane", "such_places_per_nm2": 3.66, "r²SCAN+rVV10": {"site_without_the_guest": {"neighbours": "12 Ru at a mean 2.65 Å", "Voronoi_volume_A3": 13.2}, "guest_to_neighbours_A": {"Ru": [2.6, 2.61, 2.68, 2.69, 2.69, 2.69, 2.69, 2.69, 2.7, 2.7, 2.71, 2.72]}, "guest_Voronoi_volume_A3": 13.6, "largest_move_of_the_host_A": 0.13, "guest_Bader_charge_e": 0.36}}], "lowest_form": {"segregation_energy_eV": {"r²SCAN+rVV10": -1.23, "rev-vdW-DF2": -1.23, "RPBE+D4": -1.35}, "agreement": "The methods agree on the sign. In r²SCAN+rVV10, rev-vdW-DF2 and RPBE+D4 the interface binds the guest. They span 0.12 eV, or 9% of the largest."}, "cohesion": {"method": "The cell is parted between its two materials by 13 Å of vacuum, with a dipole correction, and relaxed. The change in the work of separation is the guest's energy on the faces less that in its lowest form at the interface (Rice and Wang's measure), so a positive one strengthens it and a negative one embrittles it. This is ideal brittle parting, with no plasticity, and it matters only as far as the guest gathers there. r²SCAN+rVV10 relaxed 5 of the potential's forms on the faces. The two materials stay joined at the cell's second interface.", "lab_check": "This sort missed its lab check, of the sign of a guest's effect on adhesion. With the guest in the lowest form that counted on either face, r²SCAN (in some cases r²SCAN+rVV10) had the right sign in 12 of 13 cases where it lowers a measured adhesion, and in 6 of 11 where it raises one (3 of 11 before we found values on oxides' faces unsound, and stopped counting them). With the guest kept on the wire's face those were 9 of 13 and 9 of 11. Most of the measurements are loose, and a bare face can be far more reactive than a real one.", "with_the_guest_on_the_face_of_the_wire": {"form": "in place of Ru, 0.2 Å beyond the outermost plane of the face of Ru", "r²SCAN+rVV10": {"site_without_the_guest": {"neighbours": "9 Ru at a mean 2.66 Å"}, "guest_to_neighbours_A": {"Ru": [2.72, 2.72, 2.72, 2.72, 2.72, 2.72, 2.78, 2.78, 2.78]}, "largest_move_of_the_host_A": 0.11, "guest_Bader_charge_e": 0.22, "change_in_work_function_eV": -0.05, "segregation_energy_eV": -1.41}, "change_in_work_of_separation_eV_per_guest": {"r²SCAN+rVV10": -0.18, "rev-vdW-DF2": -0.17, "RPBE+D4": -0.1}, "at_this_coverage": {"r²SCAN+rVV10": {"J_m2": -0.04, "percent_of_the_clean_work": -4.9}}, "agreement": "The methods agree on the sign. In r²SCAN+rVV10, rev-vdW-DF2 and RPBE+D4 it lowers the work of separation of the interface. They span 0.08 eV, or 44% of the largest."}, "with_the_guest_on_the_face_of_the_other_material": {"form": "added, 3.3 Å beyond the outermost plane of the face of C", "r²SCAN+rVV10": {"guest_to_neighbours_A": {"C": [3.48, 3.51, 3.53, 3.59, 3.62, 3.64, 4.17, 4.22, 4.25]}, "largest_move_of_the_host_A": 0.05, "guest_Bader_charge_e": 0.02, "change_in_work_function_eV": 0.16, "segregation_energy_eV": 0.96}, "change_in_work_of_separation_eV_per_guest": {"r²SCAN+rVV10": 2.19, "rev-vdW-DF2": 1.59, "RPBE+D4": 1.73}, "at_this_coverage": {"r²SCAN+rVV10": {"J_m2": 0.43, "percent_of_the_clean_work": 59.5}}, "agreement": "The methods agree on the sign. In r²SCAN+rVV10, rev-vdW-DF2 and RPBE+D4 it raises the work of this parting, which isn't the easiest. They span 0.60 eV, or 27% of the largest."}}, "structure": {"about": "The lowest form at the interface, relaxed in r²SCAN+rVV10, in Å, from the guest outwards. The interface is normal to z.", "cell": [[9.439, 2.335, 0.0], [-6.742, 7.006, 0.0], [-5.394, 1.557, 21.679]], "atoms": "Zn 0.00 0.00 0.00; Ru -1.34 0.77 -2.12; Ru 0.00 -1.56 -2.13; Ru 1.36 0.77 -2.12; Ru 1.37 2.32 -0.06; Ru -1.34 2.33 -0.06; Ru 1.33 -2.35 -0.02; Ru -2.70 0.00 -0.03; Ru 2.71 -0.03 -0.02; Ru -1.35 -2.36 -0.02; C -0.74 -0.80 2.78; C 0.61 -1.18 2.68; C -1.08 0.55 2.89; C 1.61 -0.21 2.69; C 1.28 1.15 2.83; C -0.07 1.53 2.94; C -1.74 -1.76 2.46; C 0.94 -2.52 2.29; C -2.42 0.94 2.65; Ru 0.01 3.10 -2.07; Ru -2.67 -1.56 -2.08; Ru 2.69 -1.56 -2.07; C 2.93 -0.58 2.31; C -0.41 2.89 2.77; C 2.26 2.12 2.57; C -1.42 -3.12 2.26; C -3.09 -1.37 2.35; C -0.07 -3.51 2.21; C -3.42 -0.02 2.37; Ru 0.01 -0.01 -4.21; C 2.28 -2.94 2.19; C -2.75 2.30 2.51; C 3.30 -1.97 2.21; C -1.75 3.27 2.55; C 3.95 0.37 2.25; Ru -4.04 0.78 -2.09; Ru -2.69 3.11 -2.10; Ru 2.72 3.10 -2.10; Ru 4.05 0.78 -2.09; Ru -1.34 -3.90 -2.09; C 3.61 1.74 2.31; Ru 1.35 -3.90 -2.11; C 0.59 3.86 2.57; Ru -4.03 2.37 -0.06; C 1.93 3.48 2.50; Ru 4.08 -2.36 -0.01; Ru -1.34 2.33 -4.23; Ru -2.70 -0.01 -4.23; Ru 1.36 2.34 -4.23; Ru -1.35 -2.35 -4.23; Ru 1.36 -2.34 -4.23; Ru 2.71 -0.01 -4.23; C -4.79 0.36 2.22; Ru -5.36 -0.02 -0.01; C -4.09 2.68 2.18; Ru 5.40 0.00 -0.08; C 4.65 -2.38 2.26; C 5.33 -0.02 2.15; C -5.13 1.73 2.16; C 0.34 0.18 5.91; C -0.67 -0.79 5.84; Ru 5.40 -1.57 -2.09; C 1.69 -0.21 5.84; C -0.33 -2.16 5.72; C 0.01 1.54 5.97; C -2.02 -0.40 5.82; C 5.66 -1.40 2.20; C 2.03 -1.57 5.72; Ru -4.04 2.33 -4.22; Ru 4.05 -2.34 -4.21; Ru 4.06 2.32 -4.22; C 1.02 -2.54 5.67; Ru 0.00 -4.68 -4.22; C -1.35 1.94 5.91; C -2.36 0.96 5.84; C 2.70 0.77 5.82; C 1.02 2.52 5.91; Ru -1.34 0.77 -6.35; Ru 1.36 0.77 -6.35; Ru 0.01 -1.56 -6.35; C -3.03 -1.37 5.75; C -1.34 -3.13 5.71; C 2.37 2.13 5.84; Ru 5.41 -0.01 -4.21; C -2.69 -2.74 5.74; C -1.68 3.30 5.84; C 3.37 -1.96 5.71; C -3.70 1.35 5.72; C 4.05 0.38 5.75; C 0.68 3.88 5.84; Ru 0.01 3.10 -6.34; Ru -2.69 -1.56 -6.34; Ru 2.70 -1.56 -6.34; Ru -6.74 2.29 -0.07; Ru 6.77 -2.33 -0.03; C -6.50 2.11 2.17; C -0.67 4.27 5.82; C -4.37 -0.98 5.74; C 4.39 -0.99 5.74; C -4.71 0.38 5.71; C -3.03 3.69 5.72; C -4.04 2.71 5.67; Ru -4.04 0.77 -6.36; Ru 2.71 3.11 -6.36; C 7.00 -1.80 2.26; Ru 1.36 -3.90 -6.35; Ru 4.06 0.77 -6.36; C 5.74 -1.38 5.75; Ru 6.75 -2.35 -4.21; C -6.06 0.77 5.72; C -5.39 3.10 5.63; Ru 0.01 -0.01 -8.47; Ru 5.40 -1.56 -6.35; Ru 4.05 -3.90 -6.36; C -6.40 2.13 5.67; Ru -1.34 2.33 -8.49; Ru -2.69 -0.01 -8.49; Ru 1.35 2.32 -8.49; Ru 1.36 -2.34 -8.49; Ru -1.34 -2.34 -8.49; Ru 2.70 -0.01 -8.49; Ru 0.01 1.54 9.00; Ru -1.35 -0.79 9.02; Ru 1.37 -0.80 9.02; Ru -2.70 1.54 9.02; Ru 2.71 1.54 9.02; Ru 0.01 -3.12 9.03; Ru 4.05 2.32 -8.48; Ru 4.05 -2.34 -8.48; Ru -1.34 3.88 9.02; Ru -2.69 -3.12 9.02; Ru -4.05 -0.79 9.02; Ru 4.06 -0.80 9.02; C -7.75 2.51 5.72; Ru 2.70 -4.68 -8.48; Ru 5.40 -0.01 -8.49; Ru 8.10 -1.57 -6.36; Ru -4.04 3.88 9.03; Ru -5.39 1.55 9.03; Ru -1.34 0.77 -10.62; Ru 1.35 0.76 -10.62; Ru 0.00 -1.57 -10.62; Ru 2.70 -1.57 -10.62; Ru 6.75 -2.34 -8.48; Ru 2.71 3.10 -10.61; Ru -4.04 0.77 -10.62; Ru 1.36 -3.90 -10.61; Ru 4.05 0.77 -10.62; Ru 4.05 -3.90 -10.61; Ru 5.40 -1.57 -10.62; Ru -8.08 1.56 9.02; Ru 6.75 0.77 -10.62; Ru 9.44 -2.35 -8.48; Ru 6.75 -3.90 -10.61; Ru 8.10 -1.57 -10.62"}, "notes_on_the_results": {"doubts": ["In RPBE+D4, at the interface, the program questioned a state or an energy (dispersion_reference_change)."]}, "run_times": ["r²SCAN+rVV10 stresses of the perfect crystal, for its lattice, in the DFT code (2 atoms): 25 s on 16 vCPUs (AMD EPYC).", "relaxations with the learned potential PET-MAD, which propose the guest's sites, 3 runs (96 to 155 atoms): 151 to 363 s each on 16 vCPUs (AMD EPYC, Intel Xeon).", "r²SCAN+rVV10 relaxation, 21 runs (96 to 156 atoms): 114 to 3,110 s each on 8 vCPUs (AMD EPYC, AMD EPYC 9755, Intel Xeon).", "r²SCAN+rVV10 single point, with a search for lower electronic states, in the DFT code, 2 runs (96 atoms): 807 to 1,990 s each on 8 vCPUs (AMD EPYC, Intel Xeon).", "rev-vdW-DF2 stresses of the perfect crystal, for its lattice, in the DFT code (2 atoms): 16 s on 16 vCPUs (AMD EPYC).", "rev-vdW-DF2 single point, with a search for lower electronic states, in the DFT code, 2 runs (96 atoms): 347 to 487 s each on 8 vCPUs (AMD EPYC).", "RPBE+D4 stresses of the perfect crystal, for its lattice, in the DFT code (2 atoms): 14 s on 16 vCPUs (AMD EPYC).", "RPBE+D4 single point, with a search for lower electronic states, in the DFT code, 2 runs (96 atoms): 320 to 548 s each on 8 vCPUs (AMD EPYC, Intel Xeon).", "r²SCAN+rVV10 single point, with a search for lower electronic states, in the DFT code (155 atoms): 1,586 s on 16 vCPUs (Intel Xeon).", "r²SCAN+rVV10 single point, with a search for lower electronic states, in the DFT code, 7 runs (155 to 156 atoms): 53 to 88 s each on one H100.", "rev-vdW-DF2 single point, with a search for lower electronic states, in the DFT code, 4 runs (155 to 156 atoms): 29 to 41 s each on one H100.", "rev-vdW-DF2 single point, with a search for lower electronic states, in the DFT code (155 atoms): 34 s on one H200.", "RPBE+D4 single point, with a search for lower electronic states, in the DFT code, 4 runs (155 to 156 atoms): 25 to 37 s each on one H100.", "RPBE+D4 single point, with a search for lower electronic states, in the DFT code (155 atoms): 34 s on one H200.", "r²SCAN+rVV10 single point, with a search for lower electronic states, in the DFT code (155 atoms): 67 s on one H200."]}